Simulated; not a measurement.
{"material": "perovskite SrHfO₃ with 1 Zn for Sr in 8 formula units, stress-free", "wanted": "its permittivity, soft modes and gap, as a capacitor's dielectric", "series": ["perovskite SrMO₃ with 1 Zn for Sr in 8 formula units, stress-free: M changes", "perovskite SrHfO₃ with 1 M for Sr in 8 formula units, stress-free: M changes", "perovskite AHfO₃ with 1 Zn for A in 8 formula units, stress-free: A changes"], "method": "Plane-wave PAW DFT in VASP 6.6.1 (a patched build, r10), at 0 K and without spin, in a neutral periodic cell, Sr₇ZnHf₈O₂₄. It has a cutoff of 600 eV, mostly the GW potentials, a correction for Pulay stress, and 8 k-points, moved a quarter of a step off Γ. The learned potential PET-MAD searched for distortions from 34 shaken starts, and PBEsol relaxed its lowest minimum. Each functional relaxed the atoms and the lattice itself, and went on downhill wherever a vibration at Γ was unstable, alone or with a strain, whose stiffness was taken from the learned potential. So only distortions with this cell's period were tried. Force constants are by central differences: along all 117 directions in PBEsol, and along the soft and polar ones (18 in r²SCAN+rVV10 and 18 in the LDA) in the others, with PBEsol's between the rest. Optical permittivities and Born charges are by perturbation theory, which VASP doesn't have for meta-GGAs. So each permittivity that is labelled r²SCAN+rVV10 has that functional's structure and forces, but PBEsol's optical part and Born charges on that structure. For fields of 1 MV/cm, the atoms are relaxed at fixed strain under the field's forces on their zero-field Born charges, with the symmetry that the field leaves. Gaps are on a finer mesh through Γ. A hybrid's is for the r²SCAN+rVV10 structure, as PBEsol's gap there plus the hybrid's change from it on a coarse mesh. The dielectric-dependent hybrid is PBE0 with its share of exact exchange set to 1 over PBEsol's mean optical permittivity there. In r²SCAN+rVV10 the force on an atom of Zn has a numerical ripple as it crosses the real-space grid. That was measured by sliding the whole crystal rigidly, at one k-point, and taken off the force constants, though some of it remains in the structure and in the values in a field. ", "definitions": "Permittivities are relative and at fixed strain, for one domain with classical ions at 0 K, and have no part from moving walls, hopping defects or carriers. a, b and c are the conventional axes of the ideal perovskite structure, as this cell deforms them. Where it shears them, values along a, b and c are along the three perpendicular directions that lie nearest to them. A mean is a third of the trace. A numerical range is for every force constant being 0.1 eV/Å² stiffer or softer, and a permittivity is given as over a value where a direction that carries a dipole is too flat to resolve. The permittivity between two fields is the change in electric displacement over the change in field, each applied to the relaxed cell. An axis's soft mode is the lowest transverse vibration that gives at least a tenth of the ions' permittivity along it, or else the one that gives most. Where several give about a tenth, a slight change in the forces can change which that is. A negative frequency is an imaginary one. A polar distortion is one that allows a polarisation which the ions on their ideal sites wouldn't, and may be only a dopant's off-centring. Shifts are from the nearest ideal sites, less the anions' mean shift. Their polarisation has no part from the electrons, and includes that of the atoms that move around a dopant or vacancy, which isn't ferroelectricity. Space groups hold within 0.012 Å, and coordinations are Hoppe's effective ones. A cell's framework is the bonds of the cations on Hf's sites, up to 1.3 times each one's mean length. The cell counts as its phase while it keeps most of the ideal framework's bonds, gains few others, and keeps roughly its shape, so it may be tilted, distorted, or rebuilt around a dopant.", "known_errors": ["Against measurements, where the first method is judged by marks that were set beforehand. In these checks alone, a cell with any polar distortion counts as having a 1/ε of 0, since none of the measured crystals is ferroelectric.", "1/ε of zirconates, hafnates, scandates and like perovskites at room temperature, in r²SCAN+rVV10, PBEsol and the LDA: 22 values are off by a mean 10%, 13% and 11%, or with signs −2.5%, −8% and −2.3% (mark 20%). That passes.", "1/ε between undoped oxides or their axes, in r²SCAN+rVV10, PBEsol and the LDA: 20 changes are off by 23%, 24% and 26% of their mean size (mark 50%); the sign is right in 20, 20 and 20 of 20 (mark 80%). That passes. Scored again afterwards, with each polar cell's own permittivity: 20 changes are off by 24%, 26% and 26% of their mean size; the sign is right in 20, 19 and 20 of 20.", "1/ε with doping or alloying, in rutile, perovskites and MgO, where Al in rutile has only a sign, in r²SCAN+rVV10, PBEsol and the LDA: 7 changes are off by 132%, 122% and 136% of their mean size (mark 50%); the sign is right in 8, 5 and 7 of 10 (mark 80%). That misses. Scored again afterwards, with each polar cell's own permittivity: 7 changes are off by 62%, 72% and 63% of their mean size; the sign is right in 8, 6 and 7 of 10.", "The permittivity in a field has no check against measurements for such oxides.", "Undoped oxides' soft modes at room temperature, in r²SCAN+rVV10, PBEsol and the LDA: 11 values are off by a mean 17%, 27% and 15%, or with signs −14%, −27% and −9% (mark 15%). That misses.", "Undoped oxides' lattice constants at room temperature, in r²SCAN+rVV10, PBEsol and the LDA: 12 values are off by a mean 0.2%, 0.3% and 1.2%, or with signs −0.2%, −0.3% and −1.2% (mark 0.5%). That passes.", "Undoped oxides' optical permittivity, which for the first method is PBEsol's on its structure, in r²SCAN+rVV10, PBEsol and the LDA: 7 values are off by a mean 15%, 16% and 15%, or with signs 15%, 16% and 15% (mark 10%). That misses.", "Undoped oxides' gaps, mostly optical ones, in HSE06, the dielectric-dependent hybrid, r²SCAN+rVV10, PBEsol and the LDA: 18 values are off by a mean 8%, 6%, 29%, 42% and 40%, or with signs −2.6%, 3.0%, −29%, −42% and −40% (mark 10%); 11 changes are off by 38%, 20%, 38%, 48% and 43% of their mean size (mark 50%); the sign is right in 10, 11, 10, 9 and 10 of 11 (mark 80%). That passes.", "A ferroelectric cell's permittivity is that of one frozen domain. So a dopant or strain that makes it more polar can lower it here, and yet raise it at room temperature, by bringing the Curie point nearer. No such permittivity has a check against measurements.", "A finer k-mesh moved a soft mode's force constant by up to 0.1 eV/Å² in rutile, anatase and SrTiO₃, which is about 3% of a permittivity of 100, and 30% of one of 1,000. Equivalent axes can differ by as much. Four cases were repeated whole on finer meshes, which moved their gaps by under 1%.", "In the first 63 repeats in Quantum ESPRESSO, with other potentials, PBEsol's 1/ε differed by a median 3%. Soft crystals differed more: KTaO₃'s permittivity was about 330 here and 2,500 there, and BaO's 109 and 75.", "A doped cell is one arrangement, and not an average over them. So the arrangement, and the cell's shape, can decide the sign of a change, and of a trend with the share.", "The learned potential slightly favours polar forms. Of the first 135 cells that were searched again from another seed, two ended lower, by 1 and 4 meV per formula unit. "], "static_permittivity_along_a_b_c": {"r²SCAN+rVV10": [25.1, 25.2, 24.8], "PBEsol": [26.8, 26.7, 26.9], "LDA": [25.1, 24.9, 25.3]}, "mean_static_permittivity": {"r²SCAN+rVV10": 25.0, "PBEsol": 26.8, "LDA": 25.1}, "principal_static_permittivities": {"r²SCAN+rVV10": [22.5, 24.8, 27.8], "PBEsol": [24.2, 26.9, 29.4], "LDA": [22.7, 25.3, 27.3]}, "optical_permittivity_along_a_b_c": {"PBEsol on the r²SCAN+rVV10 structure": [4.52, 4.42, 4.45], "PBEsol": [4.52, 4.42, 4.44], "LDA": [4.54, 4.44, 4.46]}, "along c (the most polarisable axis in PBEsol)": {"static_permittivity's_numerical_range": {"r²SCAN+rVV10": [24.3, 25.2], "PBEsol": [26.4, 27.5], "LDA": [24.8, 25.8]}, "permittivity_between_fields_of_±1_MV_per_cm": {"r²SCAN+rVV10": 24.8, "PBEsol": 26.9, "LDA": 25.3}, "polarisation_gained_in_each_field_uC_per_cm2": {"r²SCAN+rVV10": [2.11, 2.11], "PBEsol": [2.29, 2.29], "LDA": [2.15, 2.15]}, "energy_stored_in_each_field_J_per_cm3": {"r²SCAN+rVV10": [1.05, 1.05], "PBEsol": [1.14, 1.14], "LDA": [1.07, 1.07]}}, "soft_mode_along_a_b_c_per_cm": {"r²SCAN+rVV10": [228, 190, 190], "PBEsol": [90, 184, 181], "LDA": [94, 189, 186]}, "its_share_of_the_ions'_permittivity": {"r²SCAN+rVV10": [0.16, 0.14, 0.27], "PBEsol": [0.1, 0.18, 0.28], "LDA": [0.09, 0.18, 0.29]}, "the_cell's_lowest_and_highest_optical_vibration_per_cm": {"PBEsol": [70, 816]}, "gap_eV": {"r²SCAN+rVV10": 4.69, "PBEsol": 4.14, "LDA": 4.2, "HSE06": 5.8, "dielectric-dependent hybrid": 6.3}, "dielectric-dependent_hybrid's_share_of_exact_exchange": 0.224, "space_group": {"r²SCAN+rVV10": "Pm, with a polar distortion", "PBEsol": "Pm, with a polar distortion", "LDA": "Pm, with a polar distortion"}, "a_b_c_A": {"r²SCAN+rVV10": [4.055, 4.061, 4.062], "PBEsol": [4.051, 4.061, 4.058], "LDA": [4.017, 4.026, 4.024]}, "angles_deg": {"r²SCAN+rVV10": [90.0, 90.0, 90.9], "PBEsol": [90.0, 90.0, 91.0], "LDA": [90.0, 90.0, 91.0]}, "volume_per_formula_unit_A3": {"r²SCAN+rVV10": 66.88, "PBEsol": 66.75, "LDA": 65.07}, "mean_polar_shift_of_Hf_along_a_b_c_A": {"r²SCAN+rVV10": [-0.021, 0.046, 0.0], "PBEsol": [-0.022, 0.05, 0.0], "LDA": [-0.022, 0.051, 0.0]}, "polarisation_of_the_ions'_shifts_by_formal_charges_uC_per_cm2": {"r²SCAN+rVV10": 12.6, "PBEsol": 13.5, "LDA": 14.0}, "mean_angle_at_the_anions_that_join_octahedra_deg": {"r²SCAN+rVV10": 154.6, "PBEsol": 153.8, "LDA": 153.1}, "what_explains_them_in_r²SCAN+rVV10": {"by_element": {"Sr": {"mean_bond_A": 2.653, "shortest_bond_A": 2.47, "coordination": 7.9, "largest_shift_A": 0.22, "mean_PBEsol_born_charge_along_a_b_c_e": [2.51, 2.51, 2.49]}, "Zn": {"mean_bond_A": 2.046, "shortest_bond_A": 1.989, "coordination": 3.8, "largest_shift_A": 0.8, "mean_PBEsol_born_charge_along_a_b_c_e": [2.35, 1.85, 2.24]}, "Hf": {"mean_bond_A": 2.08, "shortest_bond_A": 2.033, "coordination": 5.9, "largest_shift_A": 0.1, "mean_PBEsol_born_charge_along_a_b_c_e": [5.78, 5.57, 5.65]}, "O": {"largest_shift_A": 0.8, "mean_PBEsol_born_charge_along_a_b_c_e": [-2.75, -2.67, -2.7]}}, "framework's_bonds": {"ideal": 48, "lost": 0, "new": 0}, "valence_edge": {"over_the_mean_potential_at_the_oxygen_cores_eV": 121.69, "elements'_shares": {"O": 0.95}}, "conduction_edge": {"over_the_mean_potential_at_the_oxygen_cores_eV": 126.37, "elements'_shares": {"Hf": 0.41, "O": 0.24, "Zn": 0.24, "Sr": 0.12}}}, "changes": {"from": "perovskite SrHfO₃, stress-free", "1000 over the mean static permittivity": {"r²SCAN+rVV10": 3.6, "PBEsol": 4.0, "LDA": 3.8, "methods_agree_on_the_sign": "yes"}, "the permittivity between fields of ±1 MV/cm along the most polarisable axis": {"r²SCAN+rVV10": -3.3, "PBEsol": -4.5, "LDA": -3.9, "methods_agree_on_the_sign": "yes"}, "the gap, in eV": {"r²SCAN+rVV10": -0.09, "PBEsol": -0.04, "LDA": 0.06, "HSE06": -0.06, "dielectric-dependent hybrid": -0.09, "methods_agree_on_the_sign": "no"}}, "r²SCAN+rVV10_structure": {"cell_A": [[8.109, -0.061, 0.0], [-0.061, 8.121, 0.0], [0.0, 0.0, 8.124]], "fractional_positions": {"Sr": "0.9925 0.0205 0.0000; 0.9935 0.5150 0.0000; 0.0170 0.5019 0.5000; 0.4757 0.9983 0.0000; 0.5160 0.9808 0.5000; 0.4878 0.5165 0.0000; 0.5108 0.4912 0.5000", "Zn": "0.9498 0.0782 0.5000", "Hf": "0.2446 0.2447 0.2508; 0.2446 0.2447 0.7492; 0.2500 0.7509 0.2528; 0.2500 0.7509 0.7472; 0.7460 0.2545 0.2459; 0.7460 0.2545 0.7541; 0.7588 0.7540 0.2526; 0.7588 0.7540 0.7474", "O": "0.2892 0.2752 0.0000; 0.9968 0.2808 0.2036; 0.2259 0.9957 0.2018; 0.1650 0.1990 0.5000; 0.9968 0.2808 0.7964; 0.2259 0.9957 0.7982; 0.2461 0.7018 0.0000; 0.0037 0.6990 0.2619; 0.2832 0.4927 0.2911; 0.2812 0.7762 0.5000; 0.0037 0.6990 0.7381; 0.2832 0.4927 0.7089; 0.7141 0.1955 0.0000; 0.4976 0.2140 0.2959; 0.8043 0.0042 0.3092; 0.7857 0.2932 0.5000; 0.4976 0.2140 0.7041; 0.8043 0.0042 0.6908; 0.7813 0.7935 0.0000; 0.5071 0.7861 0.2285; 0.7159 0.5001 0.2105; 0.7262 0.7096 0.5000; 0.5071 0.7861 0.7715; 0.7159 0.5001 0.7895"}}, "run_times": ["a search with the learned potential PET-MAD (40 atoms): 218 s on 16 vCPUs (AMD EPYC).", "PBEsol relaxation in VASP, 2 runs (40 atoms): 126 to 374 s each on 32 vCPUs (AMD EPYC, Intel Xeon).", "PBEsol forces on displaced atoms in VASP, 8 runs (40 atoms): 1,456 to 3,125 s each on 32 vCPUs (AMD EPYC, Intel Xeon).", "r²SCAN+rVV10 relaxation in VASP (40 atoms): 1,074 s on 32 vCPUs (Intel Xeon).", "PBEsol permittivity and Born charges by perturbation theory in VASP, 2 runs (40 atoms): 1,951 to 2,433 s each on 32 vCPUs (Intel Xeon).", "r²SCAN+rVV10 forces on displaced atoms in VASP, 5 runs (40 atoms): 877 to 1,320 s each on 32 vCPUs (AMD EPYC).", "r²SCAN+rVV10 forces on a crystal that slides across the grid in VASP (40 atoms): 1,573 s on 16 vCPUs (Intel Xeon).", "r²SCAN+rVV10 relaxation under constant forces in VASP (40 atoms): 1,166 s on 32 vCPUs (AMD EPYC).", "r²SCAN+rVV10 levels on a fine mesh in VASP (40 atoms): 620 s on 32 vCPUs (Intel Xeon).", "PBEsol relaxation under constant forces in VASP (40 atoms): 607 s on 32 vCPUs (AMD EPYC).", "PBEsol levels on a fine mesh in VASP, 2 runs (40 atoms): 318 to 414 s each on 32 vCPUs (AMD EPYC, Intel Xeon).", "LDA relaxation in VASP (40 atoms): 302 s on 32 vCPUs (AMD EPYC).", "LDA forces on displaced atoms in VASP, 3 runs (40 atoms): 300 to 3,356 s each on 32 vCPUs (Intel Xeon).", "LDA permittivity and Born charges by perturbation theory in VASP (40 atoms): 1,180 s on 32 vCPUs (AMD EPYC).", "LDA relaxation under constant forces in VASP (40 atoms): 177 s on 32 vCPUs (AMD EPYC).", "LDA levels on a fine mesh in VASP (40 atoms): 554 s on 32 vCPUs (AMD EPYC).", "HSE06 single point in VASP (40 atoms): 902 s on 32 vCPUs (AMD EPYC).", "dielectric-dependent hybrid single point in VASP (40 atoms): 1,067 s on 32 vCPUs (AMD EPYC)."]}